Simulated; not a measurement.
{"formula": "Mg3ZnO4", "space_group": "P-43m", "property": "point defect", "of": {"defect": "Zn vacancy"}, "method": {"name": "r²SCAN supercell at one k-point, searched from several starting structures in PBEsol, corrected for its size, and set against HSE06's band edges", "program": "VASP 6.6.1, with our DFT code for the band edges and the permittivity, and pydefect 0.10.1 for the correction"}, "notes": ["At a charge of 0 or above, the vacancy's holes can bond the anions around it in many ways. So further starting structures brought those anions together, or moved one towards the empty site. The most promising new structures, if any, were also relaxed in r²SCAN, and count where it finds them clearly lower. A still lower one isn't ruled out.", "The remaining notes are on the crystal's structure and ground state.", "The gap in r²SCAN is typically 20 to 30% too narrow, by our tests."], "caution": "Some of these results are doubtful; see the notes after them.", "structure": {"cell": {"a": 4.557}, "sites": [["Mg", "3c", 0, 0.5, 0.5], ["Zn", "1a", 0, 0, 0], ["O", "4e", 0.2518, 0.2518, 0.2518]], "relaxed_in": "r²SCAN", "starting_structure": "a calculated one from the Alexandria database"}, "values": {"stable_charges": null, "transition_levels": null, "formation_energy_with_fermi_level_at_valence_band_top_eV": null, "formation_energy_with_fermi_level_in_mid_gap_eV": null}, "ground_state": {"method": "r²SCAN", "program": "our DFT code", "energy_above_hull_meV_per_atom": 107, "magnetic_order": "none"}, "notes_on_the_results": {"notes": ["Charges from +4 to −2 were calculated, in a supercell of 72 atoms whose images lie 10.2 Å apart. There, at one mean-value k-point, away from Γ, VASP relaxed 41 defect structures with PBEsol, and then, with r²SCAN, the best at each charge that the defect held. A relaxation stops, often at its first step in the second functional, once it is predicted to gain under 4 meV more in the first or 8 meV in the second, and that gain is counted. One that runs out of steps may have up to 50 meV left. The size correction (after Kumagai and Oba) uses a static permittivity of 6.3.", "The band edges are HSE06's, by our DFT code, 4.5 eV apart. Aligned by the mean electrostatic potential, HSE06's valence-band top lies 0.87 eV below r²SCAN's, and its conduction-band bottom 0.23 eV above r²SCAN's, whose gap is 3.36 eV with the supercell's settings. Unless it is said below, a deep level stays put while those edges move, so its depth changes by that edge's shift.", "The defect's levels aren't settled, since at a charge of 0 a run didn't finish or didn't settle.", "The study goes on without counting those runs of the defect, so none of the numbers below is settled. That leaves no calculated state at a charge of 0, though one there may be stable. It may lie far lower, so any formation energy below may be far too high, and any charge beyond those that were calculated is a guess. As the Fermi level rises through the gap, the defect's charge goes from 0 to −1, then −2. (0/−1) isn't settled: at a charge of 0, a state that holds its hole may be missing. (−1/−2) lies 3.11 eV above the valence-band top and 1.35 eV below the conduction-band bottom: its hole traps itself on a single O (one with 3 Mg neighbours). That comes from the closed shell's own orbital, counted from the band edge, which avoids the self-interaction that spreads such a carrier. This level moves with that edge, so HSE06's shift is no part of its depth. It isn't known whether the defect can turn positive.", "At a charge of −2, its 4 nearest O (at first 1.99 Å away) move about 0.3 Å outwards. At a charge of −1 the defect has the trapped hole. 84% of its orbital is on one O. The O's 3 bonds to Mg, of 1.88 Å, lengthen by 0.10 Å.", "Formation energy, not settled: 3.85 eV with the Fermi level in mid-gap (5.83 eV or less at the valence-band top and 0.28 eV at the conduction-band bottom), under the conditions of growth that favour the defect most, with a chemical potential, counted from the element at 0 K, of −2.17 eV for Zn, in equilibrium with O₂ gas at 1000 K and 1 bar and solid ZnO from the Materials Project. Under the conditions that favour it least, it costs 2.17 eV more. These energies put the crystal 107 meV per atom above its competing phases of other formulas, so it is taken as level with them, which narrows the chemical potentials' range or fixes them.", "At a charge of −1 the defect can capture an electron from the conduction-band bottom, which frees 1.35 eV. Its luminescence isn't settled, since its levels aren't, so these numbers are only for information. The atoms then move, by 1.4 amu^½ Å in mass-weighted distance, and give 0.89 eV to phonons, so the emission peaks at 0.45 eV. Of that relaxation, 0.32 eV is the correction for the cell's size, mostly for the ions' polarisation beyond it. The motion and its forces are only those within the cell. By the forces that set off that motion, the phonons' mean energy is 64 meV, and so the Huang–Rhys factor is 14. That makes the band 0.56 eV wide at half its height in the cold, and 0.61 eV at 300 K. The two states' parabolas cross 0.06 eV up, which is the classical barrier to capture without light. Any error in HSE06's gap passes into these energies.", "These further numbers aren't settled. States at a charge of +3, +2 and +1 aren't counted, since this method can't put a further, loosely held hole on the same footing as the trapped first one. If they are counted, then by r²SCAN's own states, at +4, +3, +2, +1, −1 and −2, without the trapped one, (+3/+2) lies 0.05 eV above the valence-band top, (+2/+1) lies 0.52 eV above the valence-band top and (+1/−1) lies 0.72 eV above the valence-band top.", "The remaining notes are on the crystal's structure and ground state.", "Another structure of this formula, one from the Materials Project in space group Pm-3m, lies 85 meV per atom below the crystal."], "on_the_method": {"known_error": "This sort of defect wasn't checked systematically, but donors' levels deeper than 0.1 eV were 0.4 eV from measured ones on average, and anion vacancies' 0.6 eV; formation energies were 0.5 eV off for Schottky and Frenkel pairs, nearly all in halides, and a like calculation of neutral oxygen vacancies was 0.8 eV off."}}, "run_times": {"this_property": ["Our DFT code, r²SCAN single point (8 atoms, 5×5×5 k-mesh): 5 s on 4 vCPUs (AMD EPYC).", "Our DFT code, HSE06 single point with band energies (8 atoms, 54 k-points, bands at 1 k-point): 9 s on 16 vCPUs (AMD EPYC).", "Our DFT code, r²SCAN single point with band energies (8 atoms, 256 k-points, bands at 4 k-points): 7 s on 4 vCPUs (AMD EPYC).", "Our DFT code, r²SCAN DFPT Γ-point phonons, permittivity and Born charges with their ground state (8 atoms, 5×5×5 k-mesh, further k-points of its own for the field's response): 24 s on 4 vCPUs (AMD EPYC).", "pydefect, finite-size charge corrections, 48 runs: 2 to 4 s each on 4 vCPUs, summing to 2.0 min.", "Its runs, timed or not, include those on the perfect crystal, and any on an element, but not those behind its hull of competing phases."]}}